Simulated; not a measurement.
{"formula": "MnHf(AsO4)2", "space_group": "I-4m2", "property": "electric field gradients and quadrupole couplings", "method": {"name": "r²SCAN+U (U = 1.7 eV on Mn)", "program": "dft", "known_error": "In our tests on 74 crystals, none a known magnet or with a U, 83 quadrupole couplings lay typically 10% from the measured ones, but small ones can be far off, and in four salts with nearly degenerate d orbitals Fe's Mössbauer splittings were mostly 1.6 to 3 times too large."}, "notes": ["The gradients are for atoms at rest. Vzz is the tensor's principal value of largest size. A coupling is the size of eQVzz/h, for the isotope's tabulated quadrupole moment Q (Stone, IAEA, INDC(NDS)-0833, 2021). A site's number counts its element's sites in the structure's order.", "Spin–orbit coupling is left out, which can move the gradients at and beside Hf. In our tests it moved some heavy elements' by next to nothing, and Bi's in Bi₂Se₃ by over half.", "The gradients are those of the magnetic state, whose order, uneven filling of the orbitals or slight distortion can give a site a gradient or an asymmetry that the structure's symmetry forbids. Where it makes a site's atoms differ, the largest is given. An NQR line leaves out the hyperfine field of that order, which would split it.", "The remaining notes are on the crystal's structure and ground state.", "In our tests on oxides of divalent Mn or Ni, the gap in r²SCAN with a U was mostly too narrow, by up to 1.8 eV.", "r²SCAN+U can choose the wrong magnetic order, or give one to a crystal that really has none."], "structure": {"cell": {"a": 6.764, "c": 6.135}, "sites": [["Mn", "2a", 0, 0, 0], ["Hf", "2c", 0, 0.5, 0.25], ["As", "2b", 0, 0, 0.5], ["As", "2d", 0, 0.5, 0.75], ["O", "8i", 0.192, 0, 0.6741], ["O", "8i", 0.3174, 0, 0.0615]], "relaxed_in": "r²SCAN+U (U = 1.7 eV on Mn)", "starting_structure": "a calculated one from the Alexandria database"}, "values": {"sites": {"Mn": {"Vzz_1e21_V_per_m2": 2.96, "asymmetry": 0.0, "isotope": "55Mn", "quadrupole_coupling_size_MHz": 23.6, "highest_NQR_line_MHz": 7.09}, "Hf": {"Vzz_1e21_V_per_m2": 1.18, "asymmetry": 0.01, "isotope": "177Hf", "quadrupole_coupling_size_MHz": 96.3, "highest_NQR_line_MHz": 20.6}, "As1": {"Vzz_1e21_V_per_m2": -0.44, "asymmetry": 0.0, "Vzz_axis": "along c", "isotope": "75As", "quadrupole_coupling_size_MHz": 3.3, "highest_NQR_line_MHz": 1.65}, "As2": {"Vzz_1e21_V_per_m2": -5.81, "asymmetry": 0.0, "Vzz_axis": "along c", "isotope": "75As", "quadrupole_coupling_size_MHz": 43.7, "highest_NQR_line_MHz": 21.9}, "O1": {"Vzz_1e21_V_per_m2": 13.6, "asymmetry": 0.12, "isotope": "17O", "quadrupole_coupling_size_MHz": 8.41, "highest_NQR_line_MHz": 2.52}, "O2": {"Vzz_1e21_V_per_m2": 12.5, "asymmetry": 0.36, "isotope": "17O", "quadrupole_coupling_size_MHz": 7.75, "highest_NQR_line_MHz": 2.27}}}, "ground_state": {"method": "r²SCAN+U", "program": "dft", "energy_above_hull_meV_per_atom": 6, "magnetic_order": "antiferromagnetic"}, "notes_on_the_results": {"notes": ["By Löwdin's projections, As1's p orbital along the axis of Vzz holds 0.66 electrons, and the two across it 0.67 each on average; As2's p orbital along the axis of Vzz holds 0.65 electrons, and the two across it 0.68 each on average. These counts move charge from anions to cations, so they compare only between sites with like neighbours, and to about 0.03 electron. In our tests an imbalance of under 0.2 electron followed the gradient poorly."]}, "run_times": {"this_property": ["r²SCAN+U single point with electric field gradients (24 atoms, 128 k-points, spin-polarised): 41 s on 16 vCPUs (AMD EPYC).", "r²SCAN+U single point (24 atoms, 128 k-points, spin-polarised): 49 s on 16 vCPUs (AMD EPYC).", "Together these used 24 vCPU-minutes."]}}